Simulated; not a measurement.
{"property": "how strain changes a hop's barrier", "host": "wurtzite GaN", "formula": "GaN", "defect": "Ca on a site of Ga paired with a vacancy of Ga", "symbol": "Ca_Ga–v_Ga", "method": "Plane-wave PAW DFT, in a supercell of 156 sites with one k-point away from Γ, Gaussian smearing of 0.01 eV and no symmetry, at 0 K and without vibrations, dispersion or spin–orbit coupling. The starts are the lowest form and the highest saddle of the lowest path for long-range travel that a search with elastic bands had found in r²SCAN, without strain and with an older build. That path keeps the vacancy within 4.5 Å of the guest. r²SCAN relaxed the atoms to 0.005 eV/Å without strain, and to 0.01 at each strain of the series. The saddle, to twice those forces, came from a minimum-mode search that tested its curvature and order once but not its ends, and was mostly followed by relaxations across that mode and our own Newton steps along it. HSE06 and PBEsol each moved the atoms again, without strain. Each method has its own lattice and elastic constants, and its cutoff's middle is 570 eV in r²SCAN, 510 eV in HSE06 and 510 eV in PBEsol. Each relaxed cell was searched for lower electronic states. A strained one starts from the unstrained structure and magnetic order, so another form may come lower under strain. Dipoles come from the stress less the perfect supercell's, averaged over the defect's own symmetry. Charged formation energies have Kumagai and Oba's correction, with r²SCAN's static permittivity and its slope in the strain. Their dipoles take the band edge's own slope, in place of the program's estimated offset. A barrier is a plain difference of energies.", "known_error": "This kind missed its check against measurements. The main methods missed five measured migration volumes, all small, by 93% of their mean size on average. Only one was in a host with a gap, germanium, where r²SCAN has the right sign but over twice the size. No saddle's anisotropy was checked. A migration volume can depend on the supercell's size, mostly in oxides and Ge. In r²SCAN a larger supercell changed 13 of 77 migration volumes by over 10% and 0.5 Å³, with a median of 19% among those. Ten of them were among the 32 in oxides, and two among the five in Ge.", "definitions": "Strain and stress are positive in tension. The conventional cell's a lies along x and its b in the plane of x and y, and tensors are listed as xx, yy, zz, yz, xz and xy. The elastic dipole is minus the formation energy's slope in the strain, with the atoms' chemical potentials fixed. The relaxation volume is that energy's slope in the pressure, where 1 Å³ is 6.24 meV/GPa. It's the crystal's change of volume at a fixed number of sites. An atom's listed neighbours are only its nearest, and may leave out bonds that are over about a tenth longer. So these volumes and the series leave out the new site that a vacancy's atom may take elsewhere, which its formation volume and enthalpy would include. A charged defect's values depend on where its electrons go, and have the Fermi level tied to the valence band's top unless they name the conduction band. Where a strain splits either edge, dipoles and slopes take its mean. The barrier is the saddle's energy over the lowest form's, which needn't lie beside it, and leaves out the defect's formation. The migration dipole is the saddle's less the mean over the lowest form's orientations, and a positive migration volume means that pressure raises the barrier. Under biaxial strain the crystal is a film on the named plane with a free face, and under uniaxial stress a bar along the named direction with free sides, both by linear elasticity. Slopes are for the printed orientation under each equivalent plane or direction. The series takes at each sign the one that lowers the energy most, as if the defect could turn, and does so for the form and the saddle separately, so it gives the easiest copy of this hop, which needn't be enough for long-range travel. The barrier's slopes hold only while a strain splits the lowest form's orientations by less than kT.", "notes": ["The guest and the vacancy have formal charges of one sign, so the pair may not stay together.", "Another form lay within 0.15 eV of the lowest, and could fall below it under strain.", "At the charge -4: In the search this pair lay above its separated parts at every Fermi level, so it isn't bound, and would last only while they can't move.", "This charge needn't be the stable one at a given Fermi level.", "Without strain, one such path runs only within one plane, or any equivalent one, and the search found none as low that spreads further.", "In r²SCAN the correction for the charge's images gives +4 Å³ of the relaxation volume of the saddle, which is less sure for that."], "host_crystal": {"space_group": "P6_3mc", "a_b_c_Å": {"r²SCAN": [3.184, 3.184, 5.184], "HSE06": [3.185, 3.185, 5.178], "PBEsol": [3.183, 3.183, 5.185]}, "volume_per_atom_Å3": {"r²SCAN": 11.38, "HSE06": 11.37, "PBEsol": 11.37}, "bulk_modulus_GPa": {"r²SCAN": 196, "HSE06": 199, "PBEsol": 189}, "elastic_constants_in_r²SCAN_GPa": {"C11": 362, "C12": 133, "C13": 94, "C33": 400, "C44": 98, "C66": 115}, "band_gap_eV": {"r²SCAN": 2.37, "HSE06": 3.22, "PBEsol": 1.89}, "gap_under_pressure_meV_per_GPa": {"r²SCAN": 35.7, "HSE06": 38.6, "PBEsol": 34.9}}, "lowest_form": {"charge": -4, "net_spin_μB": 0, "structure_in_r²SCAN": {"point_group_within_0.1_Å": "m", "in_words": "One Ca has 4 N at 2.22 to 2.23 Å and 7 Ga at 3.19 to 3.22 Å, and lies on a site of Ga, which in the perfect crystal has 4 neighbours at a mean 1.95 Å. A site of Ga, which in the perfect crystal has 4 neighbours at a mean 1.95 Å, is empty, with 4 N at 2.14 to 2.15 Å from its middle. The host's other largest moves are N by 0.30 Å.", "nearest_atoms_Å": ["Ca 1.57 -0.91 -1.31", "N -1.58 -1.11 0.61", "N -3.33 1.93 0.61", "N 0.18 1.92 0.61", "N -1.57 0.90 3.46", "N -0.22 -1.98 -2.04", "N 1.61 1.19 -2.04", "N 3.42 -1.96 -2.00", "N 1.62 -0.94 0.92", "Ga 0.01 1.87 -1.24", "Ga -1.62 -0.94 -1.24", "Ga -0.03 -1.87 -3.90", "Ga 1.61 0.96 -3.90", "Ga 3.23 -1.87 -3.88", "Ga -0.03 -3.69 -1.28", "Ga 3.19 1.87 -1.27"]}, "Bader_charges_and_volumes_in_r²SCAN": "Ca +1.43 e and 11.5 Å³; the perfect host's Ga +1.67 e and 9.2 Å³; the perfect host's N -1.67 e and 13.6 Å³", "elastic_dipole_eV": {"r²SCAN": [17.1, 17.7, 24.7, 0.1, -0.1, 0.5], "HSE06": [19.6, 20.2, 26.1, 0.1, -0.2, 0.5], "PBEsol": [15.6, 16.1, 23.4, 0.1, -0.1, 0.5]}, "relaxation_volume_Å3": {"r²SCAN": 16.2, "HSE06": 17.7, "PBEsol": 15.6}, "relaxation_volume_with_the_Fermi_level_at_the_conduction_band_Å3": {"r²SCAN": -6.6, "HSE06": -7.1, "PBEsol": -6.8}}, "saddle": {"charge": -4, "net_spin_μB": 0, "structure_in_r²SCAN": {"point_group_within_0.1_Å": "1", "in_words": "One Ca has 4 N at 2.19 to 2.27 Å and 3 Ga at 3.08 to 3.14 Å, and lies on a site of Ga, which in the perfect crystal has 4 neighbours at a mean 1.95 Å. One Ga lies between the sites, with 1 N at 1.80 Å. A site of Ga, which in the perfect crystal has 4 neighbours at a mean 1.95 Å, is empty, with 1 N at 1.86 Å and 3 N at 2.02 to 2.17 Å from its middle. A site of Ga, which in the perfect crystal has 4 neighbours at a mean 1.95 Å, is empty, with 4 N at 1.95 to 2.14 Å from its middle. The host's other largest moves are N by 0.33 Å, N by 0.32 Å and N by 0.32 Å.", "nearest_atoms_Å": ["Ga 0.45 0.27 -0.36", "Ca -1.75 -0.40 1.77", "N 1.67 -0.43 -1.49", "N 0.16 -1.26 1.13", "N -0.21 2.26 -1.33", "N 1.35 1.34 1.29", "N -1.78 -0.25 -1.25", "N 3.20 2.45 -1.40", "N -0.14 -3.35 -1.40", "N -3.60 -1.45 1.15", "N -1.79 1.75 1.17", "N -1.75 -0.39 4.05", "Ga -0.09 -3.04 1.73", "Ga -3.31 -1.31 -0.72"]}, "Bader_charges_and_volumes_in_r²SCAN": "Ca +1.43 e and 11.4 Å³; Ga +1.63 e and 9.8 Å³", "elastic_dipole_eV": {"r²SCAN": [20.8, 8.3, 20.6, 1.9, -1.4, -5.7], "HSE06": [23.1, 10.2, 21.8, 2.0, -1.4, -5.8], "PBEsol": [18.8, 7.0, 19.4, 1.8, -1.3, -5.5]}, "relaxation_volume_Å3": {"r²SCAN": 13.5, "HSE06": 14.8, "PBEsol": 12.8}, "relaxation_volume_with_the_Fermi_level_at_the_conduction_band_Å3": {"r²SCAN": -9.3, "HSE06": -10.0, "PBEsol": -9.6}}, "hop": {"largest_moves_between_its_ends": "Ga by (-1.5, -2.7, 0.0) Å", "barrier_eV": {"r²SCAN": 2.17, "HSE06": 2.25, "PBEsol": 2.01}, "migration_dipole_eV": {"r²SCAN": [3.4, -9.1, -4.1, 1.9, -1.4, -5.7], "HSE06": [3.3, -9.7, -4.3, 2.0, -1.4, -5.8], "PBEsol": [3.0, -8.8, -4.0, 1.8, -1.3, -5.5]}, "migration_volume_Å3": {"r²SCAN": -2.7, "HSE06": -2.9, "PBEsol": -2.8}, "slopes_of_the_barrier": {"meV_per_%_of_biaxial_strain": {"(0 0 1)": {"r²SCAN": 38, "HSE06": 44, "PBEsol": 39}}, "meV_per_%_of_strain_under_uniaxial_stress": {"[1 0 0]": {"r²SCAN": -70, "HSE06": -71, "PBEsol": -65}, "[1 1 0]": {"r²SCAN": 120, "HSE06": 124, "PBEsol": 115}, "[0 1 0]": {"r²SCAN": -11, "HSE06": -9, "PBEsol": -11}}}, "classical_rates_with_an_assumed_prefactor_of_1e13_per_s": {"at_400_°C": {"log10_of_hops_per_s": {"r²SCAN": -3.2, "HSE06": -3.8, "PBEsol": -2.1}, "factor_at_1_GPa_of_pressure": {"r²SCAN": 1.3, "HSE06": 1.4, "PBEsol": 1.3}, "range_of_the_methods_in_decades": 1.8}, "at_1000_°C": {"log10_of_hops_per_s": {"r²SCAN": 4.4, "HSE06": 4.1, "PBEsol": 5.0}, "factor_at_1_GPa_of_pressure": {"r²SCAN": 1.2, "HSE06": 1.2, "PBEsol": 1.2}, "range_of_the_methods_in_decades": 0.9}}}, "agreement_of_the_methods": "Each of the defect's volumes and slopes has 3 methods. Of the 9 that aren't close to zero, they agree on every sign, and their range is a median 8% of the largest size.", "series_in_r²SCAN": {"hydrostatic_pressure": {"volume_change_%": [-1.5, 0.0, 1.5], "pressure_GPa": [3.05, 0.0, -2.84], "lowest_form": {"mean_distance_from_Ca_to_its_4_nearest_N_Å": [2.214, 2.226, 2.237], "mean_distance_from_an_empty_site_of_Ga_to_its_neighbours_Å": [2.11, 2.143, 2.175]}, "saddle": {"mean_distance_from_Ca_to_its_4_nearest_N_Å": [2.217, 2.227, 2.238], "mean_distance_from_an_empty_site_of_Ga_to_its_neighbours_less_any_that_has_left_its_site_Å": [2.019, 2.041, 2.063]}, "barrier_eV": [2.114, 2.166, 2.213]}, "biaxial_strain_on_(0 0 1)": {"strain_%": [-2.0, -1.0, 0.0, 1.0, 2.0], "stress_GPa": [-9.67, -4.67, 0.0, 4.32, 8.31], "volume_change_per_unit_strain": 1.53, "lowest_form": {"mean_distance_from_Ca_to_its_4_nearest_N_Å": [2.202, 2.213, 2.226, 2.238, 2.252], "mean_distance_from_an_empty_site_of_Ga_to_its_neighbours_Å": [2.075, 2.108, 2.143, 2.179, 2.216]}, "saddle": {"mean_distance_from_Ca_to_its_4_nearest_N_Å": [2.203, 2.215, 2.227, 2.241, 2.255], "mean_distance_from_an_empty_site_of_Ga_to_its_neighbours_less_any_that_has_left_its_site_Å": [1.992, 2.016, 2.041, 2.067, 2.096]}, "barrier_eV": [2.084, 2.126, 2.166, 2.201, 2.227]}, "uniaxial_stress_along_[1 0 0]_unless_another_is_named": {"strain_%": [-1.0, 0.0, 1.0], "stress_GPa": [-3.1, 0.0, 2.98], "volume_change_per_unit_strain": 0.52, "lowest_form": {"direction": ["[1 0 0]", null, "[1 1 0]"], "mean_distance_from_Ca_to_its_4_nearest_N_Å": [2.222, 2.226, 2.23], "mean_distance_from_an_empty_site_of_Ga_to_its_neighbours_Å": [2.131, 2.143, 2.155]}, "saddle": {"direction": ["[1 1 0]", null, "[1 0 0]"], "mean_distance_from_Ca_to_its_4_nearest_N_Å": [2.223, 2.227, 2.232], "mean_distance_from_an_empty_site_of_Ga_to_its_neighbours_less_any_that_has_left_its_site_Å": [2.032, 2.041, 2.051]}, "barrier_eV": [2.047, 2.166, 2.101]}}, "run_times": ["r²SCAN relaxation and search for lower states of the perfect supercell, in the DFT code (156 atoms): 181 s on 8 vCPUs (AMD EPYC).", "r²SCAN relaxation and search for lower states, in the DFT code (155 atoms): 141 s on 8 vCPUs (AMD EPYC).", "r²SCAN relaxations and searches for lower states under strain of the perfect supercell, in the DFT code, 4 runs (156 atoms): 207 to 513 s each on 8 vCPUs (AMD EPYC).", "r²SCAN relaxations and searches for lower states under strain, in the DFT code (155 atoms): 1,519 s on 8 vCPUs (AMD EPYC).", "r²SCAN saddle search and search for lower states, in the DFT code (155 atoms): 576 s on 8 vCPUs (AMD EPYC).", "r²SCAN saddle searches and searches for lower states under strain, in the DFT code (155 atoms): 1,072 s on 8 vCPUs (AMD EPYC).", "HSE06 relaxation and search for lower states of the perfect supercell, in the DFT code (156 atoms): 30 s on one H200.", "HSE06 relaxation and search for lower states, in the DFT code (155 atoms): 25 s on one H200.", "HSE06 saddle search and search for lower states, in the DFT code (155 atoms): 27 s on one H200.", "PBEsol relaxation and search for lower states of the perfect supercell, in the DFT code (156 atoms): 77 s on 8 vCPUs (AMD EPYC).", "PBEsol relaxation and search for lower states, in the DFT code (155 atoms): 341 s on 8 vCPUs (Intel Xeon).", "PBEsol saddle search and search for lower states, in the DFT code (155 atoms): 354 s on 8 vCPUs (Intel Xeon)."]}